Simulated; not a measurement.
{"formula": "La2GeSi", "space_group": "Cmc2_1", "property": "relaxed structure and formation energy", "method": {"name": "r²SCAN", "program": "dft", "known_error": "On alloys and other crystals with few anions or none in our tests, it missed measured formation enthalpies by 0.05 eV per atom and volumes by 1.5% on average. Its competing phases and elements may have used any of our builds. Put on one zero, their energies agreed within 0.13 meV per atom in nine of ten, but about one magnetic run in fifty ended in another state."}, "notes": ["A learned potential took the relaxation's first steps, and DFT finished it. No distortion of lower symmetry was looked for, except any that an order of spins or orbitals brings, so the crystal may be unstable against one.", "The hull is built from a list of measured and predicted phases of these elements, in the same method. Most of those were relaxed by a learned potential and then loosely by DFT, which in a few left the potential's cell as it was.", "The states at the Fermi level are averaged over about 0.1 eV.", "A label such as La1 counts that element's sites, in the structure's order.", "The formation energy is relative to double hcp La, diamond Ge and diamond Si."], "structure": {"cell": {"a": 4.599, "b": 13.666, "c": 6.71}, "sites": [["La", "4a", 0, 0.049, 0], ["La", "4a", 0, 0.2258, 0.4974], ["Ge", "4a", 0, 0.4048, 0.188], ["Si", "4a", 0, 0.4038, 0.8087]], "relaxed_in": "r²SCAN", "before_relaxation": {"source": "a calculated one from the Open Quantum Materials Database", "space_group": "Cmc2_1", "cell": {"a": 4.591, "b": 13.573, "c": 6.708}, "sites": [["La", "4a", 0, 0.0504, 0], ["La", "4a", 0, 0.2249, 0.4967], ["Ge", "4a", 0, 0.4054, 0.1889], ["Si", "4a", 0, 0.4044, 0.8062]]}}, "values": {"formation_energy_eV_per_atom": -0.869, "energy_above_hull_meV_per_atom": 19, "cohesive_energy_eV_per_atom": 4.97, "band_gap_eV": 0.0, "states_at_fermi_level_per_eV_per_atom": 0.66, "unenhanced_sommerfeld_coefficient_mJ_per_K2_per_mol_of_atoms": 1.56, "density_g_per_cm3": 5.96, "volume_Å3_per_atom": 26.36, "magnetic_order": "none", "dimensions_of_bonding": 3, "is_polar": true, "nearest_neighbours_Å": {"Ge–Si": 2.54, "La–Si": 3.16}, "neighbours": {"La1": "4 Si (2 at 3.16 and 2 at 3.30 Å), 4 Ge (2 at 3.17 and 2 at 3.28 Å) and 5 La (2 at 3.61, 1 at 3.76 and 2 at 3.84 Å)", "La2": "3 Si (2 at 3.17 and 1 at 3.21 Å), 3 Ge (2 at 3.18 and 1 at 3.21 Å) and 3 La (1 at 3.76 and 2 at 3.84 Å)", "Ge": "2 Si at 2.54 and 2.74 Å (108° apart) and 7 La at 3.17 to 3.28 Å", "Si": "2 Ge at 2.54 and 2.74 Å (107° apart) and 7 La at 3.16 to 3.30 Å"}, "lowest_mixture_of_other_formulas": [{"formula": "La4Ge3", "space_group": "I-43d", "share_of_atoms": 0.5, "formation_energy_eV_per_atom": -0.974, "structure_is_by_analogy": true}, {"formula": "La3Si4", "space_group": "Immm", "share_of_atoms": 0.375, "formation_energy_eV_per_atom": -0.783, "structure_is_from": "Alexandria"}, {"formula": "La3Ge2Si2", "space_group": "C2/m", "share_of_atoms": 0.125, "formation_energy_eV_per_atom": -0.859, "structure_is_from": "Alexandria"}], "energy_above_that_mixture_meV_per_atom": 19}, "notes_on_the_results": {"notes": ["Another structure of this formula, one built by analogy with a form of Ce₂GeSi, in space group Pmc2_1, lies 10 meV per atom above the crystal.", "No lower state came from starting with parallel or opposed spins."]}, "run_times": {"relaxation_and_ground_state": ["The learned potential PET-MAD, first guess at the structure, which DFT may not use (8 atoms): 11 s on 4 vCPUs (AMD EPYC).", "r²SCAN single point, 10 runs (8 atoms): from 16 s (160 k-points, light settings) to 1.7 min (160 k-points, spin-polarised, light settings) on 4 vCPUs (Intel Xeon), summing to 8.3 min.", "r²SCAN single point, 2 runs (16 atoms, spin-polarised, light settings): 17 s (80 k-points) and 34 s (96 k-points) on 16 vCPUs.", "r²SCAN relaxation (8 atoms, 192 k-points, 5 steps): 13 s on 16 vCPUs (AMD EPYC).", "r²SCAN single point with band energies (8 atoms, 192 k-points, bands at 188 k-points): 10 s on 16 vCPUs (AMD EPYC).", "Together these used 54 vCPU-minutes."]}}